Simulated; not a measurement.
{"formula": "SrU2S6", "space_group": "P-31m", "property": "refractive index and optical absorption", "method": {"name": "r²SCAN+rVV10 by independent particles, moved to HSE06's gap, without excitons, local fields, phonons or spin–orbit coupling", "program": "dft", "known_error": "We have no test on magnets, and in our tests on 54 other crystals with direct gaps over 1.2 eV, it missed the refractive index measured below the gap by 3% on average."}, "notes": ["Spin–orbit coupling, which is left out, splits a partly filled f shell, and may change the gap and this spectrum markedly.", "The onsets share the error of HSE06's gap. We have no test on such magnets, and in our tests on four magnetic dioxides of actinides HSE06 missed the measured gap by 0.3 eV on average.", "The remaining notes are on the crystal's structure and ground state.", "A partly filled 5f shell has several states in r²SCAN, and a calculation can end in one that is up to 0.1 eV per atom above the lowest, with another gap and another ranking of the magnetic orders.", "The ground state's moments on uranium are the spins alone, without the orbital moments that spin–orbit coupling brings. The real moments on uranium, and their order, may be quite different, or they may vanish.", "r²SCAN puts the filled 5f levels of uranium too high and the empty ones too low, so the real gap may be much wider than r²SCAN's.", "With spin–orbit coupling a gap in r²SCAN+rVV10 is usually too narrow, so it needn't be nearer the real one than the gap without.", "r²SCAN+rVV10 can choose the wrong magnetic order, or give one to a crystal that really has none."], "caution": "Some of these results are doubtful; see the notes after them.", "values": {"refractive_index_at_long_wavelengths": 2.41, "electronic_permittivity": 5.79, "refractive_index_at_589_nm": 2.59, "refractive_index_at_589_nm_by_polarisation": {"across c": 2.69, "along c": 2.38}, "birefringence_at_long_wavelengths": 0.234, "birefringence_at_589_nm": 0.315, "abbe_number": null, "onset_of_direct_absorption_at_1_per_μm_eV": 2.94, "onset_above_band_gap_eV": 0.5, "onset_of_direct_absorption_at_10_per_μm_eV": 3.16, "direct_absorption_at_589_nm_per_μm": 0, "efficiency_of_an_ideal_solar_cell_0.5_μm_thick_by_direct_absorption_percent": 6.9}, "structure": {"cell": {"a": 6.888, "c": 6.111}, "sites": [["Sr", "1a", 0, 0, 0], ["U", "2d", "1/3", "2/3", 0.5], ["S", "6k", 0.3695, 0, 0.2645]], "relaxed_in": "r²SCAN+rVV10", "starting_structure": "a calculated one from the Alexandria database"}, "ground_state": {"method": "r²SCAN+rVV10", "program": "dft", "energy_above_hull_meV_per_atom": 72, "magnetic_order": "antiferromagnetic"}, "notes_on_the_results": {"notes": ["Every transition is moved up by 1.26 eV, which makes the least direct gap 2.45 eV, as in HSE06. That is also its band gap, to within 0.02 eV.", "The transition across r²SCAN+rVV10's least direct gap is weak: its Kane energy 2|p|²/m is 0.02 eV, as a mean over polarisations (0.02 across c and 0.00 along c). That is summed over the 2 transitions within about 0.03 eV of the lowest. The first transition at that point whose mean Kane energy is 1 eV or more lies 2.05 eV higher.", "Direct absorption that is under 1 per μm, but can still matter in a thick piece, begins at the least direct gap of 2.45 eV.", "The polarisations' onsets lie close together: their spread, from where one reaches 1 per μm to where all do, is 0.08 eV.", "Up to 9 eV, the mean ε₂, smoothed by 0.1 eV, has peaks of 6.7 at 3.9 eV, 5.9 at 5.7 eV, 5.7 at 6.3 eV and 5.0 at 7.7 eV.", "The mean index rises by 0.1770 from 656 to 486 nm, for an Abbe number of 9.0, which doesn't count, since the crystal absorbs at or near those wavelengths.", "Sunlight (AM1.5G) offers 6.9 mA/cm² above the band gap of 2.44 eV, of which a film 500 nm thick on a mirror, with no reflection at its front, absorbs 3.5. With only the radiative loss of a perfect absorber with that gap, a film's efficiency would be 6.9%. That is as uncertain as the absorption near the edge.", "The shift exceeds the gap that it corrects, so the strength of the absorption near the edge is uncertain. Where that absorption is strong, the index is uncertain too, even at long wavelengths. In a magnet one shift for all transitions is crude, and those within an ion's own shell, which colour many such crystals, are missing. With uranium, spin–orbit coupling could lower the edge by anything from almost nothing to about 1.2 eV, and no value from this spectrum is corrected for that. If p, d or f levels of uranium form a band edge, spin–orbit coupling mixes them, which can brighten a weak or forbidden transition, though not one that parity forbids. r²SCAN+rVV10 misplaces the f levels of uranium, so the transitions from or to them are unreliable."]}, "run_times": {"this_property": ["HSE06 single point with band energies (18 atoms, 18 k-points, bands at 4 k-points, spin-polarised): 3.6 min on 16 vCPUs (AMD EPYC).", "HSE06 single point with band energies (18 atoms, 18 k-points, bands at 4 k-points, spin-polarised): 3.0 min on 32 vCPUs (Intel Xeon).", "PBEsol+U single point, 2 runs (18 atoms, 12 k-points, spin-polarised): 15 to 51 s each on 4 vCPUs.", "PBEsol+U search for the lowest filling of the orbitals (18 atoms, 12 k-points, spin-polarised, light settings): 13 s on 4 vCPUs (AMD EPYC).", "r²SCAN+rVV10 single point with independent-particle optics, 2 runs (18 atoms, 75 k-points, spin-polarised): 28 s (1 k-point for the optics, 86 empty bands) and 6.3 min (148 empty bands, k·p interpolation between the k-points) on 16 vCPUs (AMD EPYC).", "Together these used 4.4 vCPU-hours."]}}